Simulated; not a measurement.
{"formula": "Sc2ZrCo2", "space_group": "C2/c", "property": "magnetic ordering temperature, exchange couplings and magnons", "method": {"name": "r²SCAN linear response, with a classical Monte Carlo", "program": "The DFT code and UppASD 6.0.2"}, "notes": ["The spins are turned slightly, with all the electrons free to relax, and the energy is mapped on E = −Σ J e·e over pairs of unit vectors, so a positive J favours parallel spins.", "The model leaves out anisotropy, which can hold a collinear order against a small gain.", "The Curie–Weiss temperature is much rougher than an ordering temperature, and can have the wrong sign where couplings compete.", "A coupling's neighbours are the number of such pairs that an atom of its first site has, on average.", "The remaining notes are on the crystal's structure and ground state.", "r²SCAN puts the magnetic metals Cr, Fe and Co too low in energy beside many of their compounds, so one that has been made can seem unstable, most of all where that element is among its competing phases."], "caution": "Some of these results are doubtful; see the notes after them.", "values": {"neel_temperature_K": null, "mean_field_temperature_K": null, "curie_weiss_temperature_K": 8.2, "model_keeps_the_order": false, "magnon_bandwidth_meV": null, "mean_spins_by_hirshfeld_partitioning_μB": {"Co": 0.54}, "chief_couplings": [{"pair": "Co–Co", "distance_Å": 2.21, "neighbours": 1, "spins": "parallel", "J_meV": 8.5}, {"pair": "Co–Co", "distance_Å": 3.23, "neighbours": 1, "spins": "parallel", "J_meV": 5.9}, {"pair": "Co–Co", "distance_Å": 4.02, "neighbours": 1, "spins": "opposed", "J_meV": -4.9}, {"pair": "Co–Co", "distance_Å": 4.02, "neighbours": 2, "spins": "opposed", "J_meV": -1.9}, {"pair": "Co–Co", "distance_Å": 5.11, "neighbours": 1, "spins": "opposed", "J_meV": -3.9}, {"pair": "Co–Co", "distance_Å": 5.43, "neighbours": 2, "spins": "parallel", "J_meV": 1.9}, {"pair": "Co–Co", "distance_Å": 5.43, "neighbours": 2, "spins": "parallel", "J_meV": 0.6}, {"pair": "Co–Co", "distance_Å": 6.79, "neighbours": 2, "spins": "opposed", "J_meV": 1.2}, {"pair": "Co–Co", "distance_Å": 7.64, "neighbours": 1, "spins": "parallel", "J_meV": -2.9}]}, "structure": {"cell": {"a": 9.501, "b": 5.261, "c": 7.332, "beta": 103.76}, "sites": [["Sc", "8f", 0.1498, 0.1439, 0.1493], ["Zr", "4e", 0, 0.6319, 0.25], ["Co", "8f", 0.1456, 0.3431, 0.4981]], "relaxed_in": "r²SCAN", "starting_structure": "a calculated one from the Alexandria database"}, "ground_state": {"method": "r²SCAN", "program": "dft", "energy_above_hull_meV_per_atom": 151, "magnetic_order": "antiferromagnetic", "kind_of_order_is_decided_in_this_method": false}, "notes_on_the_results": {"notes": ["In this calculation it is a metal. The spins of Co are given the atoms' own moments, by Hirshfeld's partitioning, since the DFT code's figure for the moment that turns with each is much smaller, or of the other sign. The magnons depend on that choice, and are rough.", "All of one atom's couplings add up to: Co +24.0 meV. In such a sum each counts as positive where it favours this order. The model fades them out between 12 and 24 Å, and each sum is of the faded ones, though the chief couplings are given whole. In the model, parallel spins lie 11 meV per spin above this order, with the structure held.", "Cooled in UppASD, the model ends in a spiral or canted state, 2.4 meV per spin below this order. That gain is 16.7% of the cooled state's energy. In that state the Co–Co pairs at 5.43 Å that are parallel in this order have a mean cosine of 0.00, and the Co–Co pairs at 7.64 Å that are parallel in this order have a mean cosine of −0.72.", "In a classical Monte Carlo (UppASD) the cooled state orders at 67 K, against 112 K in mean field. Since that state isn't the collinear order that was calculated, neither of its temperatures is given as a value. Couplings from small turns may not hold so far from the calculated order, so they suggest only that turning some spins would lower it. Moments this small change their size as they turn, which the model leaves out, so the temperatures may be wrong by a factor of two or more.", "The response is on a k-mesh of 576 points, with a smearing of 0.1 eV.", "A metal's distant couplings converge slowly. In our test on 142 metals of up to 16 atoms, by the force theorem, a k-mesh 1.5 times as fine, with the couplings faded out by 36 Å, changed the mean-field temperature by a median 1%. It changed those stiffnesses and magnon speeds that we would give as values by a median 3%, and one in ten by over 14%, and it reversed the order's stability against small turns in 9 of the metals.", "The remaining notes are on the crystal's structure and ground state.", "The magnetic order is undecided, since the lowest states are too close to rank with confidence. DFT often gives a metal weak moments that the real one lacks, so this one's may not be real."]}, "run_times": {"this_property": ["r²SCAN single point (10 atoms, 90 k-points, spin-polarised, light settings): 5 s on 16 vCPUs (AMD EPYC).", "r²SCAN single point with exchange couplings (10 atoms, 576 k-points, spin-polarised): 19 min on 16 vCPUs (Intel Xeon).", "UppASD, classical Heisenberg Monte Carlo temperature scan with the model's ground state (4 spins and 2,598 couplings per cell, supercells of some thousands of spins): 13 min on 4 vCPUs (AMD EPYC).", "Together these used 5.9 vCPU-hours."]}}